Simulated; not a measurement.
{"formula": "Sr2Ag2RuO6", "space_group": "C2/m", "property": "lattice thermal conductivity", "of": {"temperature_K": 300}, "method": {"name": "harmonic phonons by finite displacements in r²SCAN", "program": "Our DFT code for the forces and phonopy 4.13 for the interpolation, with our own scripts for the force constants and sums", "known_error": "In our tests of r²SCAN, 11 of 136 crystals with a measured structure had an imaginary mode, and in 7 crystals whose lowest mode was at 20i to 73i cm⁻¹, VASP's lay within 9 cm⁻¹ of it."}, "notes": ["The electrons are smeared by 0.15 eV, which weakens any anomaly that comes from the Fermi surface.", "The k-points can move a metal's low modes far: in our tests a denser mesh raised one by half in one metal, and made a large imaginary one real in another.", "The spectrum is that of this magnetic state, and weak moments that the real metal lacks could hide an instability.", "The remaining notes are on the crystal's structure and ground state.", "Without a U, r²SCAN can turn an insulating oxide or halide with moments into a metal.", "r²SCAN can give a metal moments that are too large, or that the real one lacks, and can choose the wrong order."], "caution": "Some of these results are doubtful; see the notes after them.", "values": {"conductivity_W_per_m_K": null}, "structure": {"cell": {"a": 6.029, "b": 10.574, "c": 6.229, "beta": 96.87}, "sites": [["Ag", "4g", 0, 0.1362, 0], ["Sr", "4h", 0, 0.3346, 0.5], ["Ru", "2c", 0, 0, 0.5], ["O", "4i", 0.2796, 0, 0.663], ["O", "8j", 0.11, 0.1366, 0.324]], "relaxed_in": "r²SCAN", "starting_structure": "a calculated one from the Alexandria database"}, "ground_state": {"method": "r²SCAN", "program": "our DFT code", "energy_above_hull_meV_per_atom": 146, "magnetic_order": "ferromagnetic", "kind_of_order_is_decided_in_this_method": false}, "notes_on_the_results": {"notes": ["No conductivity was calculated, since the Boltzmann equation needs every phonon to be real.", "There are imaginary modes at 3 of the 6 wavevectors that were calculated. The lowest calculated mode is 37i cm⁻¹ at Γ. It has 58% of its kinetic energy on Sr and 34% on Ag. Sr moves furthest. So in r²SCAN the crystal would distort at 0 K, but that functional can invent such a mode in a magnetic metal. In our test it gave a stable ferromagnet (hcp Co) a mode of about 250i cm⁻¹ in two codes, where PBEsol has a real one at 266 cm⁻¹.", "The remaining notes are on the crystal's structure and ground state.", "The magnetic order is undecided, since the lowest states are too close to rank with confidence.", "The ground state leaves out spin–orbit coupling, which is strong on Ru, and can change or remove the moments, and with them the order and any gap."]}, "run_times": {"this_property": ["Our DFT code, r²SCAN single point, 172 runs (spin-polarised): from 17 s (11 atoms, 320 k-points) to 9.4 min (22 atoms, 360 k-points) on 16 vCPUs, summing to 7.0 h.", "phonopy, phonon spectrum and thermal properties from given force constants (11 atoms): 2 s on 4 vCPUs (AMD EPYC).", "phonopy, phonon density of states from given force constants (11 atoms): 2 s on 4 vCPUs (AMD EPYC).", "Together these used 113 vCPU-hours."]}}